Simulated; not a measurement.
{"formula": "MgGa2P2", "space_group": "P6_3/mmc", "property": "band gap", "method": {"name": "HSE06, without phonons or spin–orbit coupling", "program": "dft", "known_error": "In our tests HSE06 closed several narrow gaps, of up to 0.3 eV, and an optical one of 0.75 eV. A zero can also be false where the real crystal has a lower symmetry."}, "structure": {"cell": {"a": 3.736, "c": 15.901}, "sites": [["Mg", "2a", 0, 0, 0], ["Ga", "4f", "1/3", "2/3", 0.173], ["P", "4f", "1/3", "2/3", 0.6063]], "relaxed_in": "r²SCAN", "starting_structure": "a guess, made by putting other elements into another crystal's structure, and relaxing or resizing it with learned potentials"}, "values": {"band_gap_eV": 0.0}, "ground_state": {"method": "r²SCAN", "program": "dft", "energy_above_hull_meV_per_atom": 73, "band_gap_eV": 0.0, "magnetic_order": "none"}, "notes_on_the_results": {"notes": ["The valence and conduction bands overlap, by at least 0.35 eV."]}, "run_times": {"this_property": ["HSE06 single point with band energies (10 atoms, 98 k-points, bands at 4 k-points): 18 s on 16 vCPUs (AMD EPYC)."]}}